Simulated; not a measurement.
{"material": "amorphous Ta₂O₅", "defect": "Pd in place of Ta", "method": "These results are calculated by density functional theory, in the hybrid HSE06 unless a key names another functional. The film is modelled by 6 periodic cells, with no surface, which were chosen from 8 for a low energy and a wide gap. First the learned potential PET-MAD-S 1.6 quenched them from the melt at about 70 K/ps, with springs to keep hot anions from pairing. r²SCAN then aged each by keeping whichever of over 100 local disturbances lowered it, and r²SCAN+rVV10 relaxed it to zero stress. Plain r²SCAN then relaxed its atoms once more. Each site is a random Ta atom of a cell. The film only relaxes about the defect, and isn't melted or annealed with it, so an impurity that was there during growth may be bonded otherwise. Our plane-wave PAW DFT code relaxed each charge at fixed volume and spin, first in r²SCAN (500 eV) from distorted starts and from the neighbouring charges' structures, and then in HSE06 (450 eV) from the best of those, at Γ. Spin–orbit coupling and zero-point motion are left out. Charged cells have Kumagai and Oba's correction, and vertical levels that of Gake et al., both in our own code, with the film's dielectric constants from perturbation theory in r²SCAN, at Γ in one to three of its cells.", "known_error": "In our tests, mostly on vacancies, H and main-group guests in oxides and nitrides, a site's thermodynamic level in HSE06 moved by 0.05 eV in VASP at the same structures (root mean square), by 0.2 in a cell four times as large, and by 0.2 with 60% more starts, which moved a mean of six sites by 0.1. Most hardly moved, and a few by 1 eV or more. Those starts moved HSE06's vertical levels by 0.4 eV, and formation energies in both HSE06 and r²SCAN by 0.2, apart from two sites in Si₃N₄. Where we compared them, HSE06's gaps of such cells lay from about 1.5 eV under measured ones (SiO₂ and AlN) to about 1 over (Nb₂O₅), so whether a level near an edge is in a real film's gap isn't settled.", "check_against_measurements": "In HSE06, eleven vertical levels in amorphous oxides were 0.9 eV from measured absorption, photoemission and detrapping energies (root mean square), which misses our bar of 0.6, though an absorption also has the attraction that these leave out. The error in a change was 1.2 eV, against 2.1 for predicting none. HSE06's thermodynamic levels in two silicate glasses failed against redox potentials in melts: under 80% of pairs were in order, and changes were worse than predicting none. A melt compensates each charge and these cells don't, and the errors follow the defect's charge, by about 1 eV for each unit.", "definitions": "A level is the Fermi level at which two relaxed charges are equal in energy, whatever barrier lies between them. A vertical level keeps the atoms of its first charge, and has no attraction between electron and hole. Each method's edges are its own highest filled and lowest empty levels of the same cell with nothing added. They can be tail states, and they and the film's own traps can lie on the miscoordinated atoms that a fast quench leaves. U is the level at which a charge gains an electron less that at which it loses one. It is given only at sites where every carrier is on or beside the defect, and the spin on the Pd changes in both steps with no bond between anions made or broken, so its mean needn't be the difference of the mean levels. A carrier counts as spread if under about half of it lies in a sphere of 15 atoms' volume. So small a cell can't hold a shallow, hydrogen-like state. A state with no unpaired electron is spin-restricted. Each method has its own state of each charge, which is the lowest that it found, except that one with a spread carrier has to be 0.7 eV lower to count, and one with a carrier trapped elsewhere 0.5 eV. Charges that weren't tried can be lower, as the film itself can trap further carriers. A bond is any contact within 0.45 Å of the covalent radii's sum that no third atom bridges at over 80°. Formation energies have the Fermi level at the method's own valence edge, and exchange atoms with fcc Pd and bcc Ta. They leave out what the glass itself gained, where undoing the defect shows a gain. If the Pd held all the change, its formal valence would be the charge plus 5. An atom's spin or share is that in its Voronoi cell.", "charges_tried": ["0", "−1", "−2", "−3", "−4"], "charges_left_out_as_too_large_for_the_cell": ["−5"], "site": "5 of 6", "place_angstrom": [6.24, 5.57, 9.9], "bonds_of_the_Ta_that_was_there_in_r2scan": "O at 1.82, O at 1.96, O at 1.97, O at 1.99, O at 2.08, O at 2.29 Å", "the_host_cells_atoms_by_number_of_bonds_in_r2scan": {"O": {"2": 46, "3": 28, "4": 1}, "Ta": {"5": 4, "6": 22, "7": 4}}, "structure_before_relaxing_made_from_the_r2scan_host": {"lattice_angstrom": [[11.188, -0.169, 0.145], [-0.169, 11.082, -0.002], [0.145, -0.003, 11.201]], "positions_angstrom": {"O1": [6.1, 0.51, 3.44], "O2": [3.11, 2.19, 7.35], "O3": [4.38, 4.87, 0.02], "O4": [6.13, 5.09, 5.58], "O5": [0.82, 10.47, 2.0], "O6": [4.6, 9.61, 4.82], "O7": [9.09, 10.78, 1.97], "O8": [0.57, 0.98, 8.39], "O9": [0.73, 4.13, 7.54], "O10": [9.71, 7.68, 3.4], "O11": [3.5, 2.63, 1.59], "O12": [9.59, 8.35, 9.29], "O13": [4.01, 9.97, 1.25], "O14": [8.76, 10.92, 9.41], "O15": [4.6, 9.09, 10.07], "O16": [3.33, 5.51, 2.93], "O17": [3.1, 0.1, 9.02], "O18": [5.71, 1.5, 1.23], "O19": [4.59, 2.23, 10.13], "O20": [6.05, 4.83, 8.09], "O21": [6.39, 0.8, 9.21], "O22": [9.71, 0.14, 6.88], "O23": [9.81, 6.3, 5.38], "O24": [10.11, 3.0, 6.06], "O25": [3.86, 6.84, 5.2], "O26": [0.37, 4.98, 4.87], "O27": [10.15, 3.55, 3.37], "O28": [6.95, 10.17, 12.5], "O29": [2.79, 3.98, 9.33], "O30": [-0.03, 6.55, 7.56], "O31": [8.14, 2.35, 8.05], "O32": [9.14, 8.61, 0.85], "O33": [0.93, 9.66, 8.52], "O34": [7.57, 3.11, 5.21], "O35": [7.09, 9.66, 7.77], "O36": [0.01, 6.6, 10.35], "O37": [0.49, 1.55, 3.14], "O38": [0.89, 6.17, 2.88], "O39": [8.79, 1.08, 3.94], "O40": [1.52, 7.44, 5.15], "O41": [5.89, 5.18, 2.36], "O42": [2.36, 9.25, 3.44], "O43": [8.45, 7.59, 7.0], "O44": [1.82, 1.86, 10.88], "O45": [2.09, 7.64, 9.39], "O46": [1.74, 10.23, 5.74], "O47": [2.69, 7.3, 1.06], "O48": [7.92, 6.28, 9.79], "O49": [4.79, 10.83, 7.16], "O50": [7.19, 0.45, 6.14], "O51": [6.9, 3.79, 10.48], "O52": [0.43, 8.21, 1.3], "O53": [1.65, 4.66, 0.56], "O54": [2.71, 4.32, 5.5], "O55": [5.72, 6.98, 11.16], "O56": [10.16, 5.57, 1.59], "O57": [7.99, 1.14, 0.3], "O58": [3.09, 0.8, 3.71], "O59": [7.5, 2.82, 2.52], "O60": [0.53, 1.07, 5.44], "O61": [8.24, 5.35, 3.58], "O62": [7.25, 9.03, 10.39], "O63": [5.06, 3.07, 3.88], "O64": [3.33, 8.65, 7.23], "O65": [7.87, 9.23, 5.02], "O66": [10.68, -0.37, -0.19], "O67": [5.18, 7.85, 2.11], "O68": [5.91, 7.12, 8.54], "O69": [3.61, 5.64, 7.52], "O70": [5.64, 2.48, 7.24], "O71": [10.62, 9.77, 4.23], "O72": [2.04, 9.85, 10.88], "O73": [10.64, 8.9, 6.71], "O74": [8.71, 4.79, 7.34], "O75": [5.92, 7.94, 6.22], "Ta76": [8.67, 10.23, 11.2], "Ta77": [4.54, 1.67, 2.87], "Ta78": [6.48, 2.0, 10.72], "Ta79": [6.83, 4.14, 3.71], "Ta80": [2.9, 3.38, -0.1], "Ta81": [3.0, 8.69, 5.35], "Ta82": [2.57, 3.99, 7.44], "Ta83": [1.21, 0.3, 10.06], "Ta84": [7.77, 7.99, 8.67], "Ta85": [10.18, 5.46, 3.55], "Ta86": [0.65, 6.26, 0.85], "Ta87": [8.11, 0.46, 7.83], "Ta88": [3.06, 9.19, 9.05], "Ta89": [5.53, 8.94, 0.55], "Ta90": [11.35, 10.69, 7.07], "Ta91": [5.21, 6.3, 6.72], "Ta92": [4.51, 6.12, 1.58], "Ta93": [7.18, 3.6, 6.96], "Ta94": [10.26, 9.18, 2.29], "Ta95": [4.57, 1.22, 8.19], "Ta96": [10.3, 2.02, 4.45], "Ta97": [7.61, 0.88, 2.38], "Ta98": [10.47, 4.8, 6.7], "Ta99": [0.14, 7.77, 8.89], "Ta100": [9.44, 8.26, 5.37], "Ta101": [1.36, 0.01, 3.9], "Ta102": [2.2, 5.79, 4.43], "Ta103": [6.16, 9.85, 5.91], "Ta104": [2.3, 9.15, 1.49], "Pd105": [6.24, 5.57, 9.9]}}, "gap_in_hse06_ev": 4.89, "gap_in_r2scan_ev": 3.77, "levels": [{"charges": "0/−1", "above_valence_edge_in_hse06_ev": 1.71, "below_conduction_edge_in_hse06_ev": 3.18, "above_valence_edge_in_r2scan_ev": 0.61}, {"charges": "−1/−2", "above_valence_edge_in_hse06_ev": 2.36, "below_conduction_edge_in_hse06_ev": 2.53, "above_valence_edge_in_r2scan_ev": 1.79}, {"charges": "−2/−3", "above_valence_edge_in_hse06_ev": 2.36, "below_conduction_edge_in_hse06_ev": 2.53, "above_valence_edge_in_r2scan_ev": 1.77}, {"charges": "−3/−4", "above_valence_edge_in_hse06_ev": 4.19, "below_conduction_edge_in_hse06_ev": 0.7, "above_valence_edge_in_r2scan_ev": 3.39}, {"charges": "−1/−3", "above_valence_edge_in_hse06_ev": 2.36, "below_conduction_edge_in_hse06_ev": 2.53, "above_valence_edge_in_r2scan_ev": 1.78}], "vertical_levels": [{"from_charge": "0", "to_charge": "−1", "above_valence_edge_in_hse06_ev": 3.2, "below_conduction_edge_in_hse06_ev": 1.68}, {"from_charge": "−1", "to_charge": "0", "above_valence_edge_in_hse06_ev": 0.0, "below_conduction_edge_in_hse06_ev": 4.89}, {"from_charge": "−1", "to_charge": "−2", "above_valence_edge_in_hse06_ev": 3.7, "below_conduction_edge_in_hse06_ev": 1.18}, {"from_charge": "−2", "to_charge": "−1", "above_valence_edge_in_hse06_ev": 1.12, "below_conduction_edge_in_hse06_ev": 3.76}, {"from_charge": "−2", "to_charge": "−3", "above_valence_edge_in_hse06_ev": 4.4, "below_conduction_edge_in_hse06_ev": 0.48}, {"from_charge": "−3", "to_charge": "−2", "above_valence_edge_in_hse06_ev": 1.09, "below_conduction_edge_in_hse06_ev": 3.8}, {"from_charge": "−3", "to_charge": "−4", "above_valence_edge_in_hse06_ev": 5.34, "below_conduction_edge_in_hse06_ev": -0.45, "notes_on_hse06": ["Here it lies within the conduction band."]}, {"from_charge": "−4", "to_charge": "−3", "above_valence_edge_in_hse06_ev": 2.85, "below_conduction_edge_in_hse06_ev": 2.04}], "u_by_charge_in_hse06_ev": {"−2": 0.0, "−3": 1.83}, "gained_by_the_glass_itself_in_hse06_ev": 0.06, "gained_by_the_glass_itself_in_r2scan_ev": 0.06, "states_in_hse06": [{"charge": "0", "unpaired_electrons": 1, "carriers": "on or beside the defect", "lowest_of_the_charges_tried_at_fermi_levels": "below 1.71 eV", "formation_energy_in_r2scan_ev": 10.9, "bonds_of_the_added_Pd": "O at 1.89, O at 1.98, O at 2.01, O at 2.17, O at 2.27 Å", "new_bonds_between_anions": ["O55–O68 at 1.37 Å"], "atoms_with_most_spin": [{"atom": "Pd105", "spin": 0.69}, {"atom": "O20", "spin": 0.13, "from_the_added_atom_angstrom": 2.2, "bonds": "Ta at 1.95, Ta at 2.00, Pd at 2.17 Å"}, {"atom": "O48", "spin": 0.13, "from_the_added_atom_angstrom": 2.0, "bonds": "Ta at 1.80, Pd at 1.98 Å"}], "other_minima": [{"uncorrected_energy_over_this_in_hse06_ev": 0.86, "unpaired_electrons": 1, "carriers": "some trapped elsewhere in the film"}, {"uncorrected_energy_over_this_in_hse06_ev": 0.91, "unpaired_electrons": 1}, {"uncorrected_energy_over_this_in_hse06_ev": 1.15, "unpaired_electrons": 1, "carriers": "some trapped elsewhere in the film"}], "unpaired_electrons_tried_in_either_method": [1, 3, 5], "starts": {"HSE06": 4, "r²SCAN": 16}, "largest_force_ev_per_angstrom": 0.038, "relaxed_positions_of_atoms_that_moved_over_0.15_angstrom": {"O2": [3.36, 2.07, 7.1], "O3": [4.29, 4.75, 0.02], "O4": [5.9, 5.44, 4.91], "O6": [4.69, 9.43, 5.02], "O7": [9.03, 10.74, 2.14], "O8": [0.39, 0.97, 8.36], "O9": [0.81, 3.88, 7.39], "O11": [3.42, 2.49, 1.51], "O12": [9.91, 8.24, 9.37], "O14": [8.76, 10.67, 9.48], "O15": [4.62, 9.4, 10.09], "O17": [2.99, 0.37, 9.11], "O19": [4.66, 2.1, 10.18], "O20": [6.33, 5.08, 7.58], "O21": [6.51, 0.71, 9.28], "O22": [9.61, -0.28, 6.87], "O24": [9.98, 3.07, 5.97], "O29": [2.83, 3.67, 9.22], "O30": [0.34, 6.41, 7.51], "O31": [8.42, 2.11, 8.0], "O33": [1.03, 9.79, 8.52], "O34": [7.39, 3.41, 5.35], "O35": [7.11, 9.47, 7.92], "O36": [0.31, 6.64, 10.25], "O40": [1.47, 7.44, 5.0], "O41": [5.96, 5.13, 2.09], "O43": [8.63, 7.61, 7.08], "O44": [1.63, 1.91, 10.9], "O45": [2.31, 7.85, 9.33], "O48": [7.69, 6.38, 9.47], "O49": [4.59, 10.58, 7.67], "O50": [6.94, 0.25, 6.36], "O51": [7.1, 3.58, 10.18], "O55": [5.27, 7.14, 10.92], "O60": [0.38, 1.08, 5.47], "O62": [7.3, 8.91, 10.54], "O64": [3.08, 8.66, 7.14], "O65": [7.78, 9.0, 5.12], "O67": [5.34, 7.74, 1.89], "O68": [5.07, 6.85, 9.59], "O69": [3.71, 5.41, 7.5], "O70": [5.83, 2.56, 7.59], "O73": [10.9, 8.71, 6.8], "O74": [8.98, 4.7, 7.62], "O75": [5.75, 7.77, 6.83], "Ta76": [8.65, 10.22, 11.35], "Ta79": [6.8, 4.27, 3.6], "Ta82": [2.66, 3.81, 7.32], "Ta84": [8.13, 8.01, 8.87], "Ta87": [8.11, 0.27, 7.93], "Ta88": [3.19, 9.52, 8.89], "Ta91": [5.09, 6.12, 6.41], "Ta93": [7.45, 3.54, 7.16], "Ta95": [4.64, 1.26, 8.33], "Ta99": [0.5, 7.77, 8.74], "Ta100": [9.54, 8.18, 5.51], "Ta103": [6.24, 9.55, 6.09], "Pd105": [6.08, 5.26, 9.73]}}, {"charge": "−1", "unpaired_electrons": 0, "carriers": "on or beside the defect", "lowest_of_the_charges_tried_at_fermi_levels": "above 1.71 eV and below 2.36 eV", "formation_energy_in_r2scan_ev": 11.51, "correction_included_in_hse06_ev": 0.11, "bonds_of_the_added_Pd": "O at 1.86, O at 1.92, O at 1.95, O at 1.97, O at 2.11 Å", "unpaired_electrons_tried_in_either_method": [0, 2, 4], "starts": {"HSE06": 1, "r²SCAN": 17}, "largest_force_ev_per_angstrom": 0.036, "relaxed_positions_of_atoms_that_moved_over_0.15_angstrom": {"O3": [4.12, 4.85, 0.16], "O4": [6.08, 5.16, 5.45], "O20": [6.26, 4.97, 7.91], "O48": [7.93, 6.31, 9.56], "O51": [6.76, 3.84, 10.56], "O53": [1.48, 4.56, 0.59], "O55": [5.87, 6.86, 11.28], "O70": [5.68, 2.56, 7.37], "Pd105": [6.18, 5.69, 9.73]}}, {"charge": "−2", "unpaired_electrons": 1, "carriers": "on or beside the defect", "formation_energy_in_r2scan_ev": 13.3, "correction_included_in_hse06_ev": 0.36, "bonds_of_the_added_Pd": "O at 1.93, O at 2.00, O at 2.04, O at 2.07, O at 2.12 Å", "atoms_with_most_spin": [{"atom": "Pd105", "spin": 0.61}, {"atom": "O48", "spin": 0.27, "from_the_added_atom_angstrom": 2.1, "bonds": "Ta at 1.81, Pd at 2.07 Å"}], "other_minima": [{"uncorrected_energy_over_this_in_hse06_ev": 1.12, "unpaired_electrons": 3}], "unpaired_electrons_tried_in_either_method": [1, 3], "starts": {"HSE06": 2, "r²SCAN": 14}, "largest_force_ev_per_angstrom": 0.046, "relaxed_positions_of_atoms_that_moved_over_0.15_angstrom": {"O3": [4.05, 4.76, 0.29], "O4": [5.96, 5.32, 5.2], "O11": [3.36, 2.46, 1.62], "O20": [6.37, 5.01, 7.71], "O22": [9.69, 0.03, 6.98], "O31": [8.28, 2.26, 8.23], "O34": [7.5, 3.24, 5.32], "O48": [8.09, 6.33, 9.54], "O51": [6.7, 3.8, 10.46], "O53": [1.42, 4.53, 0.56], "O69": [3.78, 5.57, 7.57], "O70": [5.73, 2.58, 7.5], "O74": [8.91, 4.7, 7.47], "Ta93": [7.38, 3.5, 7.13], "Pd105": [6.13, 5.65, 9.6]}}, {"charge": "−3", "unpaired_electrons": 0, "carriers": "on or beside the defect", "lowest_of_the_charges_tried_at_fermi_levels": "above 2.36 eV and below 4.19 eV", "formation_energy_in_r2scan_ev": 15.08, "correction_included_in_hse06_ev": 0.74, "bonds_of_the_added_Pd": "O at 1.95, O at 1.98, O at 1.99, O at 2.06 Å", "other_minima": [{"uncorrected_energy_over_this_in_hse06_ev": 0.64, "unpaired_electrons": 2}], "unpaired_electrons_tried_in_either_method": [0, 2], "starts": {"HSE06": 2, "r²SCAN": 16}, "largest_force_ev_per_angstrom": 0.025, "relaxed_positions_of_atoms_that_moved_over_0.15_angstrom": {"O2": [3.27, 2.22, 7.19], "O3": [4.3, 4.71, 0.22], "O4": [5.85, 5.42, 4.98], "O9": [0.88, 4.12, 7.49], "O11": [3.41, 2.45, 1.58], "O12": [9.61, 8.18, 9.29], "O14": [8.71, 10.69, 9.45], "O15": [4.6, 9.29, 10.03], "O19": [4.58, 2.09, 10.21], "O20": [6.53, 5.14, 7.38], "O25": [3.77, 6.96, 5.23], "O31": [8.33, 2.15, 8.26], "O34": [7.46, 3.36, 5.4], "O41": [5.98, 5.18, 2.23], "O48": [7.73, 6.22, 9.71], "O51": [6.98, 3.56, 10.25], "O55": [5.32, 7.05, 11.05], "O62": [7.22, 8.87, 10.43], "O68": [5.83, 7.36, 8.24], "O69": [3.82, 5.57, 7.5], "O70": [5.77, 2.65, 7.64], "O74": [9.03, 4.61, 7.71], "O75": [6.02, 7.99, 5.86], "Ta79": [6.75, 4.29, 3.78], "Ta82": [2.74, 4.01, 7.4], "Ta84": [7.6, 7.77, 8.76], "Ta91": [5.32, 6.4, 6.59], "Ta93": [7.43, 3.53, 7.22], "Ta100": [9.39, 8.19, 5.51], "Pd105": [6.17, 5.35, 10.5]}}, {"charge": "−4", "unpaired_electrons": 1, "carriers": "on or beside the defect", "lowest_of_the_charges_tried_at_fermi_levels": "above 4.19 eV", "formation_energy_in_r2scan_ev": 18.47, "correction_included_in_hse06_ev": 1.27, "bonds_of_the_added_Pd": "O at 2.08, O at 2.13, O at 2.13, O at 2.30 Å", "atoms_with_most_spin": [{"atom": "Pd105", "spin": 0.75}], "unpaired_electrons_tried_in_either_method": [1, 3], "starts": {"HSE06": 1, "r²SCAN": 11}, "largest_force_ev_per_angstrom": 0.035, "relaxed_positions_of_atoms_that_moved_over_0.15_angstrom": {"O2": [3.27, 2.23, 7.16], "O3": [4.11, 4.71, 0.3], "O4": [5.84, 5.41, 4.97], "O9": [0.88, 4.14, 7.48], "O11": [3.39, 2.38, 1.59], "O14": [8.63, 10.71, 9.47], "O15": [4.6, 9.35, 10.03], "O16": [3.41, 5.66, 2.97], "O19": [4.57, 2.1, 10.23], "O20": [6.58, 5.17, 7.34], "O22": [9.69, -0.06, 6.95], "O25": [3.77, 6.96, 5.27], "O29": [2.82, 3.8, 9.31], "O31": [8.34, 2.14, 8.19], "O34": [7.44, 3.34, 5.39], "O35": [6.95, 9.65, 7.63], "O41": [6.0, 5.15, 2.2], "O44": [1.67, 1.83, 10.9], "O48": [7.93, 6.24, 9.6], "O49": [4.81, 11.03, 7.04], "O51": [7.09, 3.43, 10.34], "O53": [1.5, 4.55, 0.53], "O55": [5.23, 7.11, 11.07], "O62": [7.21, 8.85, 10.45], "O64": [3.33, 8.8, 7.22], "O65": [7.99, 9.34, 5.01], "O68": [5.84, 7.36, 8.24], "O69": [3.85, 5.55, 7.51], "O70": [5.75, 2.71, 7.67], "O74": [9.04, 4.59, 7.68], "O75": [6.05, 8.0, 5.83], "Ta78": [6.49, 1.83, 10.72], "Ta79": [6.72, 4.28, 3.77], "Ta82": [2.75, 4.02, 7.41], "Ta84": [7.63, 7.77, 8.78], "Ta91": [5.34, 6.42, 6.6], "Ta93": [7.41, 3.53, 7.2], "Pd105": [6.22, 5.31, 10.47]}}]}